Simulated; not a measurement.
{"formula": "Pb4Zr3TiO12", "space_group": "P1", "property": "point defect", "of": {"defect": "N on O's site", "site": ["O", "1a", 0.0321, 0.3847, 0.0228]}, "method": {"name": "r²SCAN supercell at one k-point, searched from several starting structures in PBEsol, corrected for its size, and set against HSE06's band edges", "program": "VASP 6.6.1, with our DFT code for the band edges and the permittivity, and pydefect 0.10.1 for the correction", "known_error": "Twenty-four acceptors' levels were 0.26 eV from measured ones on average, and mostly too deep; formation energies were 0.5 eV off for Schottky and Frenkel pairs, nearly all in halides, and a like calculation of neutral oxygen vacancies was 0.8 eV off."}, "notes": ["The remaining notes are on the crystal's structure and ground state.", "In a wide-gap oxide of Ti, V, Nb, Ta, Mo or W, the gap in r²SCAN is typically 0 to 15% below the measured edge of absorption, by our tests.", "With spin–orbit coupling a gap in r²SCAN is usually too narrow, so it needn't be nearer the real one than the gap without."], "caution": "Some of these results are doubtful; see the notes after them.", "structure": {"cell": {"a": 5.81, "b": 5.876, "c": 10.075, "alpha": 73.4, "beta": 90.15, "gamma": 60.12}, "sites": [["Pb", "1a", 0, 0, 0], ["Pb", "1a", 0.2376, 0.5019, 0.7444], ["Pb", "1a", 0.4798, 0.0087, 0.476], ["Pb", "1a", 0.7277, 0.5178, 0.2364], ["Zr", "1a", 0.1369, 0.6946, 0.3721], ["Zr", "1a", 0.6442, 0.6903, 0.8777], ["Zr", "1a", 0.892, 0.1885, 0.6255], ["Ti", "1a", 0.3901, 0.1994, 0.1219], ["O", "1a", 0.0122, 0.8871, 0.5159], ["O", "1a", 0.0321, 0.3847, 0.0228], ["O", "1a", 0.0361, 0.3901, 0.4848], ["O", "1a", 0.2971, 0.8864, 0.7402], ["O", "1a", 0.3059, 0.9024, 0.2602], ["O", "1a", 0.3111, 0.3876, 0.2541], ["O", "1a", 0.5038, 0.9061, 0.0148], ["O", "1a", 0.5144, 0.39, 0.5116], ["O", "1a", 0.5263, 0.3901, -0.0004], ["O", "1a", 0.7748, 0.9036, 0.2382], ["O", "1a", 0.8227, 0.8853, 0.7706], ["O", "1a", 0.82, 0.3858, 0.7708]], "relaxed_in": "r²SCAN", "starting_structure": "a calculated one from the Materials Project"}, "values": {"host_band_gap_eV": 3.97, "stable_charges": [3, -1], "further_charges_may_be_stable": true, "transition_levels": [{"charges": "+3/-1", "above_valence_band_eV": 1.21, "below_conduction_band_eV": 2.76}], "formation_energy_with_fermi_level_at_valence_band_top_eV": {"+3": -0.3, "+2": 0.92, "+1": 2.49, "0": 3.47, "-1": 4.55}, "formation_energy_with_fermi_level_in_mid_gap_eV": 2.57, "growth_for_these_energies": {"favours_the_defect": "most", "chemical_potentials_from_elements_at_0_K_eV": {"N": -1.03, "O": -2.5}, "in_equilibrium_with": ["the phases into which the crystal would decompose, in its place", "N₂ gas at 1000 K and 1 bar", "elemental Pb", "solid PbO from the Materials Project"]}, "capture_of_a_carrier": {"charge_before": 0, "captures": "electron", "zero_phonon_line_eV": 2.89, "relaxation_energy_eV": 0.87, "mean_phonon_energy_meV": 50, "huang_rhys_factor": null, "classical_barrier_to_nonradiative_capture_eV": 1.16, "emission_peak_if_radiative_eV": 2.01, "emission_width_at_300_K_eV": 0.57}}, "ground_state": {"method": "r²SCAN", "program": "our DFT code", "energy_above_hull_meV_per_atom": 35, "magnetic_order": "none"}, "notes_on_the_results": {"notes": ["Charges from +3 to −1 were calculated, in a supercell of 60 atoms whose images lie 10.1 Å apart. There, at one mean-value k-point, away from Γ, VASP relaxed 20 defect structures with PBEsol, and then, with r²SCAN, the best at each charge that the defect held. A relaxation stops, often at its first step in the second functional, once it is predicted to gain under 4 meV more in the first or 8 meV in the second, and that gain is counted. One that runs out of steps may have up to 50 meV left. The size correction (after Kumagai and Oba) uses a static permittivity of 36 to 136 by axis. Of three sites it is on the one that is lowest at a charge of −1, by 0.07 and 0.19 eV in PBEsol. Its other charges were started only there, and on another site its levels may differ. Of the twelve sites that O has, only three were calculated.", "Aligned by the mean electrostatic potential, HSE06's valence-band top lies 0.44 eV below r²SCAN's, and its conduction-band bottom 0.37 eV above r²SCAN's, whose gap is 3.17 eV with the supercell's settings. These values leave out spin–orbit coupling, which narrows the ground state's gap by 0.10 eV. Unless it is said below, a deep level stays put while those edges move, so its depth changes by that edge's shift.", "The level (+3/−1) takes more than one electron at once (negative U), and there the charge +2 lies 0.00 eV higher, +1 lies 0.36 eV higher and 0 lies 0.13 eV higher.", "At a charge of −1, it has 1 Ti at 1.88 Å and 1 Zr at 2.23 Å, where O had 1 Ti at 1.90 Å and 1 Zr at 2.21 Å. At a charge of +3, it has 2 O at 1.45 Å and 1 Ti at 1.97 Å, where O had 1 Ti at 1.90 Å and 1 Zr at 2.21 Å (of which 1 Zr is now 3.62 Å away), and lies 1.5 Å off the site.", "At a charge of +1 it or the atoms near it can rearrange, but the best such structure that was found misses being stable by 0.36 eV where it comes nearest: it has 1 O at 1.50 Å and 1 Ti at 1.91 Å, where O had 1 Ti at 1.90 Å and 1 Zr at 2.21 Å (of which 1 Zr is now 2.95 Å away), and lies 1.0 Å off the site.", "These energies put the crystal 35 meV per atom above its competing phases of other formulas, so it is taken as level with them, which narrows the chemical potentials' range or fixes them.", "At a charge of 0 the defect can capture an electron from the conduction-band bottom, which frees 2.89 eV. The atoms then move, by 7.4 amu^½ Å in mass-weighted distance, and give 0.87 eV to phonons, so the emission peaks at 2.01 eV. Of that relaxation, 0.33 eV is the correction for the cell's size, mostly for the ions' polarisation beyond it. The motion and its forces are only those within the cell. By the forces that set off that motion, the phonons' mean energy is 50 meV, and so the Huang–Rhys factor is 17. That makes the band 0.49 eV wide at half its height in the cold, and 0.57 eV at 300 K. The two states' parabolas cross 1.2 eV up, which is the classical barrier to capture without light. Any error in HSE06's gap passes into these energies. This capture is at the level (0/−1), 1.09 eV above the valence-band top and 2.89 eV below the conduction-band bottom. That isn't among the levels above, since the state at a charge of 0 misses being stable by 0.13 eV where it comes nearest. In that state, with one unpaired electron and 61% of the atoms' spin on one N, it has 1 Ti at 2.01 Å, 1 Zr at 2.28 Å and 1 Pb at 2.41 Å, where O had 1 Ti at 1.90 Å, 1 Zr at 2.21 Å and 1 Pb at 2.43 Å. Stiff modes rule the phonons' mean energy, and far softer ones the atoms' motion, so that Huang–Rhys factor can't be trusted. The electron is taken from its band's edge, though by this method it first traps itself in this crystal, by 0.60 eV, which would lower the zero-phonon line by as much. In our tests in GaN, this method's emission peaks were 0.15 to 0.9 eV too low.", "At a charge of +3 at least one starting structure didn't settle, or rearranged the whole cell, and is left out.", "N₂ and O₂ are taken as no richer than at 1000 K and 1 bar, and all else is at 0 K. With the Fermi level less than 0.10 eV above the valence-band top its energy is below zero, so it would form until it had pushed the Fermi level back.", "No charge more positive than +3 was calculated, though it may reach one, so a level may be missing, and the formation energy too high. Only the nearest neighbours are listed, so longer bonds may be left out. In such a compound of Pb and Ti, HSE06's gap may be too wide as well as too narrow, and the levels' depths err with it. The edges' error also passes into the formation energies of charged states, and of those with a shallow or localised carrier.", "Another form of this crystal is 4 meV per atom lower, so this one may be unstable to a distortion that this supercell can't hold."]}, "run_times": {"this_property": ["Our DFT code, r²SCAN single point (20 atoms, 32 k-points): 38 s on 4 vCPUs (Intel Xeon).", "Our DFT code, HSE06 single point with band energies (20 atoms, 24 k-points, bands at 3 k-points): 2.1 min on 16 vCPUs (AMD EPYC).", "Our DFT code, r²SCAN single point with band energies (20 atoms, 75 k-points, bands at 4 k-points): 14 s on 16 vCPUs (AMD EPYC).", "Our DFT code, r²SCAN DFPT Γ-point phonons, permittivity and Born charges with their ground state (20 atoms, 32 k-points, further k-points of its own for the field's response): 1.8 min on 16 vCPUs (AMD EPYC).", "Our DFT code, r²SCAN DFPT Γ-point phonons with their ground state (20 atoms, 140 k-points): 4.0 min on 16 vCPUs (AMD EPYC).", "pydefect, finite-size charge corrections, 32 runs: 2 to 3 s each on 4 vCPUs (AMD EPYC), summing to 68 s.", "Its runs, timed or not, include those on the perfect crystal, and any on an element, but not those behind its hull of competing phases."]}}